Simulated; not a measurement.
{"formula": "K2TeCl6", "space_group": "P2_1/c", "property": "relaxed structure and formation energy", "method": {"name": "r²SCAN+rVV10", "program": "dft", "known_error": "On compounds with a large volume per atom in our tests, it missed measured formation enthalpies by 0.06 eV per atom and volumes by 1.7% on average. Its competing phases and elements may have used one too. Put on one zero, their energies agreed within 0.13 meV per atom in nine of ten, but about one magnetic run in fifty ended in another state."}, "notes": ["A learned potential took the relaxation's first steps, and DFT finished it. No distortion of lower symmetry was looked for, except any that an order of spins or orbitals brings, so the crystal may be unstable against one.", "The values with spin–orbit coupling rest on a further run, with no atom moved. All the others leave it out.", "The hull is built from a list of measured and predicted phases of these elements, in the same method. Most of those were relaxed by a learned potential and then loosely by DFT, which in a few left the potential's cell as it was.", "A label such as Cl1 counts that element's sites, in the structure's order.", "The formation energy is relative to bcc K, trigonal Te and Cl₂ molecules.", "The gap of a halide in r²SCAN+rVV10 is typically 25 to 35% too narrow, by our tests.", "With spin–orbit coupling a gap in r²SCAN+rVV10 is usually too narrow, so it needn't be nearer the real one than the gap without."], "structure": {"cell": {"a": 6.997, "b": 7.328, "c": 12.099, "beta": 124.46}, "sites": [["K", "4e", 0.2713, 0.0683, 0.7505], ["Te", "2a", 0, 0, 0], ["Cl", "4e", 0.1769, 0.0079, 0.2507], ["Cl", "4e", 0.229, 0.7095, 0.0335], ["Cl", "4e", 0.3353, 0.1957, 0.0387]], "relaxed_in": "r²SCAN+rVV10", "before_relaxation": {"source": "a calculated one from the Materials Cloud three-dimensional crystals database, as copied in the data set Massive Atomic Diversity", "space_group": "P2_1/c", "cell": {"a": 7.062, "b": 7.596, "c": 12.086, "beta": 124.65}, "sites": [["K", "4e", 0.2712, 0.078, 0.7493], ["Te", "2a", 0, 0, 0], ["Cl", "4e", 0.1671, 0.0169, 0.2503], ["Cl", "4e", 0.2251, 0.7159, 0.0396], ["Cl", "4e", 0.3393, 0.1839, 0.0427]]}}, "values": {"formation_energy_eV_per_atom": -1.523, "energy_above_hull_meV_per_atom": 0, "cohesive_energy_eV_per_atom": 2.88, "band_gap_eV": 2.89, "gap_is_direct": false, "least_direct_gap_eV": 3.09, "density_g_per_cm3": 2.72, "volume_Å3_per_atom": 28.41, "magnetic_order": "none", "formation_energy_with_spin_orbit_eV_per_atom": -1.516, "band_gap_with_spin_orbit_eV": 2.71, "least_direct_gap_with_spin_orbit_eV": 2.78, "dimensions_of_bonding": 3, "is_polar": false, "nearest_neighbours_Å": {"Te–Cl": 2.55, "K–Cl": 3.14}, "neighbours": {"K": "9 Cl (8 at 3.14 to 3.39 and 1 at 3.91 Å) [1 more Cl at 4.27 Å]", "Te": "6 Cl (4 at 2.55 and 2 at 2.56 Å) [TeCl₆ octahedron]", "Cl1": "1 Te at 2.55 Å and 3 K (2 at 3.18 and 1 at 3.91 Å)", "Cl2": "1 Te at 2.55 Å and 3 K (1 at 3.20, 1 at 3.37 and 1 at 3.39 Å)", "Cl3": "1 Te at 2.56 Å and 3 K (1 at 3.14, 1 at 3.32 and 1 at 3.39 Å)"}, "shortest_distances_of_other_pairs_Å": {"K–Te": 4.04}, "lowest_mixture_of_other_formulas": [{"formula": "TeCl4", "space_group": "C2/c", "share_of_atoms": 0.556, "formation_energy_eV_per_atom": -0.803, "structure_is_from": "the Materials Project"}, {"formula": "KCl", "space_group": "Fm-3m", "share_of_atoms": 0.444, "formation_energy_eV_per_atom": -2.288, "structure_is_from": "the Materials Project"}], "energy_above_that_mixture_meV_per_atom": -60}, "measured": ["Measured on K2TeCl6 (phase not stated): density 2.645 g/cm³.", "Measured on K2TeCl6 (phase not stated): density 2.68 g/cm³.", "Measured on K2TeCl6 (Fm-3m): volume 28.96 Å³/atom (diffraction)."], "notes_on_the_results": {"notes": ["Another structure of this formula, one from the Materials Project in space group Fm-3m, lies 15 meV per atom above the crystal.", "No moments survive from a start with parallel spins.", "The band gap is indirect, from Γ to the zone-boundary point k = (0.5, 0, 0). The least direct gap lies at the zone-boundary point k = (0.5, 0, 0). Here k is in the reciprocal axes of the conventional cell."]}, "run_times": {"relaxation_and_ground_state": ["r²SCAN+rVV10 single point, 2 runs (18 atoms): 11 s (24 k-points, spin-polarised) and 18 s (72 k-points) on 16 vCPUs (AMD EPYC).", "r²SCAN+rVV10 single point (18 atoms, 12 k-points): 12 s on 4 vCPUs (AMD EPYC).", "r²SCAN+rVV10 relaxation (18 atoms, 24 k-points, 6 steps): 8 s on 16 vCPUs (AMD EPYC).", "r²SCAN+rVV10 single point with band energies, 3 runs (18 atoms, 24 k-points): from 7 s (bands at 10 k-points) to 16 s (bands at 54 k-points) on 16 vCPUs (AMD EPYC), summing to 33 s.", "r²SCAN+rVV10+SOC single point with band energies, 2 runs (18 atoms, 12 k-points): 18 s (bands at 13 k-points) and 23 s (with a search for the band edges over many further k-points) on 16 vCPUs (AMD EPYC).", "Together these used 30 vCPU-minutes."]}}